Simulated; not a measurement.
{"formula": "Sc6RuAl", "space_group": "I4/mmm", "property": "orbital make-up of the electronic states", "method": {"name": "r²SCAN, with Löwdin's projections of the states", "program": "our DFT code", "known_error": "In our tests on 61 crystals, our DFT code and VASP agreed within 0.05 eV on a centre and 1 point on a share nine times in ten, but another choice of orbitals often changes a share by 10 to 60% of itself, and typically moves a centre by 0.1 eV, or by 0.3 for an early metal's d and 0.7 for a metal's p."}, "notes": ["Our DFT code projects the states on free atoms' orbitals, made orthogonal by Löwdin's method, and our own script averages over energy, so counts and shares are approximate.", "A shell's centre is the mean energy of the middle 80% of its filled states, over all its element's atoms, and its marks are the means around their 10% and 90% points. Its count includes its share of the bonds, so a formally empty shell has one too.", "Energies are from the Fermi level, and states are counted down to −12 eV, or −17 for Sc 3d and Al 3p. A shell may have gaps between its marks, so its centre is a mean and needn't be a level. Weight in a distant band can pull a mark far out, and the centre too.", "Densities of states are of both spins, and are converged to about 5%, except beside narrow peaks and in dips. Those at the Fermi level are averaged over about 0.1 eV, so beside a steep edge they take in its tail.", "The rest of the states lies in shells that aren't named, such as most elements' outer s, or in no orbital, as between the atoms. Most metals' empty p shells aren't projected on, so their neighbours' counts and shares take in part of that weight.", "The d shell of Sc is wide enough to take in part of the neighbours' states, so its weight in the filled states and at the Fermi level can be too high.", "The remaining notes are on the crystal's structure and ground state.", "r²SCAN can give a metal moments that are too large, or that the real one lacks, and can choose the wrong order."], "caution": "The crystal's structure or ground state is in some doubt; see the notes after the results.", "values": {"filled_shells": {"Sc 3d": {"electrons_per_atom": 1.8, "centre_eV": -1.29, "lower_mark_eV": -3.0, "upper_mark_eV": -0.3}, "Ru 4d": {"electrons_per_atom": 7.5, "centre_eV": -2.2, "lower_mark_eV": -3.1, "upper_mark_eV": -1.3}, "Al 3p": {"electrons_per_atom": 2.6, "centre_eV": -2.4, "lower_mark_eV": -4.0, "upper_mark_eV": -0.7}}, "states_at_the_fermi_level_per_eV_per_atom": 0.5, "mean_states_per_eV_per_atom_in_ranges_from_the_fermi_level": {"−1.5 to 0 eV": 0.89, "−0.3 to 0 eV": 0.61, "0 to 0.3 eV": 0.76, "0 to 1.5 eV": 1.19}, "shares_at_the_fermi_level_percent": {"Sc 3d": 73, "Ru 4d": 7, "Al 3p": 4, "the rest": 16}, "states_at_the_fermi_level_per_eV_per_atom_of_its_element": {"Sc 3d": 0.48, "Ru 4d": 0.29, "Al 3p": 0.14}}, "structure": {"cell": {"a": 4.613, "c": 16.212}, "sites": [["Sc", "4e", 0, 0, 0.2518], ["Sc", "8g", 0, 0.5, 0.1016], ["Ru", "2a", 0, 0, 0], ["Al", "2b", 0, 0, 0.5]], "relaxed_in": "r²SCAN", "starting_structure": "a calculated one from the Alexandria database"}, "ground_state": {"method": "r²SCAN", "program": "our DFT code", "energy_above_hull_meV_per_atom": 89, "magnetic_order": "antiferromagnetic", "kind_of_order_is_decided_in_this_method": false}, "notes_on_the_results": {"notes": ["Within 1.5 eV of the Fermi level the density of states, per eV and atom and averaged over about 0.1 eV, is highest (1.83) at the upper end of that range. Within 1.5 eV of the Fermi level it is lowest (0.49) at −0.05 eV.", "The remaining notes are on the crystal's structure and ground state.", "The magnetic order is undecided, since the lowest states are too close to rank with confidence.", "In its magnetic order, a distortion shifts atoms by up to 0.05 Å, which is averaged out in the structure that is given."]}, "run_times": {"this_property": ["Our DFT code, r²SCAN single point with density of states (32 atoms, 108 k-points, 605-point k-mesh for the density of states, spin-polarised): 13 min on 16 vCPUs (Intel Xeon)."]}}